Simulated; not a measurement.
{"material": "amorphous SiO₂/largely crystalline HfO₂ with an oxide layer of 75% Rb and 25% Mg", "family": "dipole layers between amorphous silica and largely crystalline hafnia", "design": {"dopant": "Rb", "codopant": "Mg", "share": 25}, "added_cations_1e14_per_cm2": {"Mg": 1.81, "Rb": 5.44}, "method": "Learned potentials made this structure. NEP89 quenched the two films, and PET-MAD relaxed them, and then, with every mass set to 25 u, melted the middle of the stack at 5000 K, held it at 3200 K for 4.5 ps, cooled it to 1400 K in 9 ps and then to 100 K, and relaxed it. r²SCAN at 500 eV (PAW, Γ point, dipole correction) then relaxed it for up to 12 steps, towards 0.12 eV/Å. Atoms tagged 0 stayed where the potentials put them, and those tagged 2 moved as one body. The undoped stacks' and crystalline oxides' values were calculated beforehand in the DFT code, with the same PAW files. A threshold shift is the vacuum step of a blank, which is the same stack with a layer of HfO₂, less this stack's.", "check_against_measurements": "This method missed its check: for six elements, differences between mean shifts were 0.32 V off, where 0.25 was allowed and predicting no change gives 0.44. That supports a large change's direction, and not its size. The other quantities are unchecked. No measured shift was compared for Rb.", "limits": "There is no silicon channel, gate metal or fixed charge, and the layer was put at the interface by hand. The potentials have no explicit long-range electrostatics. PET-MAD's energies favour large dipoles more than r²SCAN's do, so it probably exaggerates differences between layers. The slab's free faces can set its gap. The melt's height is fixed by an assumed volume for each oxide, which the added thickness mostly repeats.", "note": "This is one small glass. Its step scatters from glass to glass by 0.6 to 1.2 V, depending on the layer, so only the mean of many is a prediction. A state's shares are as the DFT code divides it among the atoms, and another division would give other shares.", "zero_of_the_shifts": "The blank only adds HfO₂ to HfO₂, which should shift nothing, yet its vacuum step lies 0.26 ± 0.05 V from that of the stack with no layer, for an unknown cause. So the zero of these shifts is unsure by about that much, and those from the blank were mostly more negative than the measured ones.", "threshold_shift_of_all_cells_V": {"mean": -1.719, "standard_error": 0.12, "cells": 122, "mean_from_the_stack_with_no_layer": -1.463}, "r2SCAN": {"vacuum_step_hafnia_less_silica_eV": 0.802, "slab_gap_eV": 3.119, "highest_filled_state_shares": {"O": 0.94, "Si": 0.0, "Hf": 0.06, "Rb": 0.0, "Mg": 0.0}, "lowest_empty_state_shares": {"O": 0.67, "Si": 0.28, "Hf": 0.0, "Rb": 0.04, "Mg": 0.01}, "threshold_shift_V": -2.302, "largest_force_left_eV_per_angstrom": 1.318, "dopants": {"Mg": {"effective_coordination_number": 4.35, "oxygen_bond_angstrom": 2.027, "share_of_its_oxygens_on_Si": 1.0, "share_of_its_oxygens_on_Hf": 0.0}, "Rb": {"effective_coordination_number": 6.41, "oxygen_bond_angstrom": 2.95, "share_of_its_oxygens_on_Si": 0.78, "share_of_its_oxygens_on_Hf": 0.32}}, "Si_O_Si_bridges": 43, "oxygens_on_one_Si": 11, "O_O_bonds": 0}, "structure_from_the_learned_potentials": {"cell_angstrom": [10.5, 10.5, 29.0], "elements": "O Si O O O O Si O O O Si O O O Si O O Si O Si O Si O O O Si O Si Si O Si Si O O O O Si O O O O O Si O O O O O Si Si Si Si O O O O O O O O Si O O Si Si Si O O Si O Si O O Hf O Hf Hf Hf Hf O Hf O Hf Hf O O Hf O Hf O Hf O Hf O O Hf O O O Hf O Hf O O O O O O O O O O Hf O O O O O O O O O O O Hf Hf Hf O Hf O O Hf O O O O Hf O Hf O Hf O O O O Rb O Rb Rb Rb O Rb Mg O O Rb Mg", "tags": "0101000010011010010001010111010000100011110111101101010110111110100100111122112212211212121122221111122122211221212221111222122111121211122221211111111111111", "positions_angstrom": [[2.121, 7.28, 5.194], [6.314, 8.766, 9.955], [10.264, 1.556, 7.929], [3.802, 0.427, 12.604], [2.691, 8.242, 7.683], [8.355, 8.876, 6.748], [4.831, 10.38, 6.078], [0.05, 10.174, 5.968], [2.212, 1.966, 14.612], [6.27, 8.581, 8.316], [0.687, 0.964, 6.705], [2.618, 8.94, 11.355], [1.449, 2.564, 9.846], [10.127, 7.461, 5.565], [2.58, 7.382, 10.879], [0.096, 8.623, 7.981], [5.405, 4.219, 6.344], [5.087, 6.197, 9.99], [1.073, 3.748, 7.534], [0.381, 2.865, 8.688], [3.674, 9.359, 5.499], [9.308, 4.044, 11.097], [3.021, 3.514, 5.671], [8.398, 7.817, 11.626], [0.8, 4.905, 5.21], [10.151, 5.312, 17.218], [7.532, 3.901, 14.552], [2.41, 0.763, 13.54], [0.868, 6.426, 5.778], [4.83, 4.966, 10.978], [1.425, 3.586, 5.958], [3.498, 0.993, 8.3], [4.831, 1.484, 5.604], [4.603, 10.494, 7.67], [8.829, 10.143, 12.854], [6.742, 6.724, 6.587], [9.913, 8.779, 6.518], [4.023, 2.496, 7.902], [3.385, 0.682, 9.882], [2.8, 6.294, 12.07], [8.158, 6.117, 13.538], [7.784, 3.729, 11.415], [6.857, 8.356, 6.83], [3.821, 7.159, 9.868], [1.528, 1.261, 12.187], [9.642, 3.677, 9.456], [6.31, 7.176, 10.395], [1.055, 6.288, 7.396], [3.702, 4.874, 12.211], [8.014, 5.348, 15.033], [1.317, 7.613, 8.286], [9.271, 6.782, 12.507], [0.813, 2.128, 5.555], [0.034, 7.493, 13.131], [2.126, 0.716, 7.448], [1.655, 9.946, 14.02], [2.62, 3.702, 11.895], [6.137, 9.443, 5.834], [7.581, 9.712, 10.277], [1.324, 7.19, 9.845], [3.703, 10.184, 11.171], [10.44, 3.211, 11.912], [5.836, 0.511, 17.682], [5.452, 5.758, 6.957], [8.791, 9.418, 11.428], [3.242, 7.932, 6.166], [4.287, 6.706, 6.35], [5.095, 9.516, 10.681], [4.372, 2.923, 6.359], [5.309, 5.519, 8.564], [1.424, 2.691, 11.487], [9.66, 5.596, 11.4], [5.974, 6.306, 18.924], [9.759, 3.401, 19.599], [2.619, 3.317, 21.785], [4.37, 4.732, 22.271], [5.306, 6.714, 16.973], [10.146, 0.408, 18.78], [4.369, 9.979, 22.284], [6.124, 5.844, 21.991], [6.416, 8.298, 19.707], [9.618, 3.314, 21.789], [0.869, 4.729, 22.271], [4.456, 9.633, 17.134], [6.883, 6.107, 15.89], [2.619, 0.592, 21.988], [9.815, 7.733, 19.654], [4.368, 8.605, 23.756], [2.187, 1.263, 16.579], [7.865, 3.356, 23.744], [6.312, 1.238, 19.351], [9.476, 5.526, 15.729], [9.62, 2.063, 23.373], [2.619, 8.565, 21.801], [4.366, 3.36, 23.742], [0.87, 9.977, 22.284], [4.425, 1.673, 20.0], [2.644, 10.17, 18.038], [9.441, 9.1, 18.325], [2.599, 8.832, 19.621], [7.4, 10.061, 20.113], [7.871, 4.729, 22.274], [0.869, 6.163, 23.802], [8.664, 1.702, 19.225], [4.37, 0.92, 23.801], [6.116, 3.319, 21.787], [6.117, 8.567, 21.801], [9.872, 3.786, 17.662], [6.346, 3.072, 18.458], [0.87, 0.919, 23.803], [0.872, 3.358, 23.742], [0.268, 0.823, 16.96], [2.62, 7.31, 23.38], [1.371, 7.173, 19.61], [7.875, 6.163, 23.804], [9.619, 0.586, 21.993], [6.122, 0.592, 21.99], [4.5, 9.39, 20.126], [1.124, 4.447, 19.976], [0.766, 9.712, 20.151], [1.242, 5.614, 17.123], [9.621, 5.842, 21.986], [9.618, 8.563, 21.8], [4.369, 6.164, 23.8], [6.087, 4.515, 19.636], [7.868, 9.977, 22.286], [6.12, 2.067, 23.372], [4.014, 4.54, 20.045], [2.738, 2.651, 19.776], [8.024, 4.45, 20.213], [3.839, 0.422, 15.814], [2.62, 2.068, 23.37], [3.533, 7.547, 18.352], [2.618, 5.844, 21.986], [6.168, 8.496, 17.724], [4.453, 8.103, 15.846], [2.558, 5.711, 18.608], [7.87, 0.918, 23.806], [9.621, 7.31, 23.38], [0.87, 8.605, 23.756], [6.121, 7.312, 23.382], [3.998, 5.258, 17.259], [7.865, 8.604, 23.758], [7.995, 7.346, 20.284], [2.696, 2.731, 17.784], [8.358, 8.795, 15.767], [4.68, 4.668, 13.429], [2.096, 7.145, 14.902], [7.196, 1.86, 9.427], [5.182, 2.974, 15.904], [10.232, 9.533, 10.781], [9.547, 1.925, 14.455], [0.453, 9.397, 12.63], [9.506, 6.278, 18.316], [0.806, 1.881, 19.721], [8.8, 6.582, 9.053], [6.625, 4.439, 12.886]]}, "structure_after_r2SCAN": {"cell_angstrom": [10.5, 10.5, 29.0], "elements": "O Si O O O O Si O O O Si O O O Si O O Si O Si O Si O O O Si O Si Si O Si Si O O O O Si O O O O O Si O O O O O Si Si Si Si O O O O O O O O Si O O Si Si Si O O Si O Si O O Hf O Hf Hf Hf Hf O Hf O Hf Hf O O Hf O Hf O Hf O Hf O O Hf O O O Hf O Hf O O O O O O O O O O Hf O O O O O O O O O O O Hf Hf Hf O Hf O O Hf O O O O Hf O Hf O Hf O O O O Rb O Rb Rb Rb O Rb Mg O O Rb Mg", "tags": "0101000010011010010001010111010000100011110111101101010110111110100100111122112212211212121122221111122122211221212221111222122111121211122221211111111111111", "positions_angstrom": [[2.121, 7.28, 5.194], [6.38, 8.704, 9.95], [10.264, 1.556, 7.929], [3.999, 0.508, 12.46], [2.691, 8.242, 7.683], [8.355, 8.876, 6.748], [4.831, 10.38, 6.078], [0.05, 10.174, 5.968], [2.539, 1.904, 14.579], [6.27, 8.581, 8.316], [0.687, 0.964, 6.705], [2.676, 8.99, 11.351], [1.481, 2.565, 9.838], [10.127, 7.461, 5.565], [2.345, 7.329, 11.148], [0.096, 8.623, 7.981], [5.405, 4.219, 6.344], [4.985, 6.187, 10.006], [1.073, 3.748, 7.534], [0.381, 2.865, 8.688], [3.674, 9.359, 5.499], [9.43, 4.001, 11.028], [3.021, 3.514, 5.671], [8.995, 7.722, 11.14], [0.8, 4.905, 5.21], [11.087, 4.83, 16.85], [8.171, 4.118, 14.098], [2.654, 0.756, 13.468], [0.868, 6.426, 5.778], [4.852, 4.851, 10.912], [1.425, 3.586, 5.958], [3.498, 0.993, 8.3], [4.831, 1.484, 5.604], [4.603, 10.494, 7.67], [9.24, 9.761, 12.75], [6.742, 6.724, 6.587], [9.913, 8.779, 6.518], [4.023, 2.496, 7.902], [3.433, 0.703, 9.879], [2.972, 6.164, 12.223], [9.249, 6.456, 13.437], [7.882, 3.973, 11.3], [6.857, 8.356, 6.83], [3.695, 7.106, 10.094], [1.614, 1.207, 12.198], [9.652, 3.635, 9.418], [6.284, 7.125, 10.424], [1.055, 6.288, 7.396], [3.809, 4.756, 12.209], [8.836, 5.445, 14.694], [1.317, 7.613, 8.286], [9.992, 6.808, 12.021], [0.813, 2.128, 5.555], [0.964, 7.515, 12.2], [2.126, 0.716, 7.448], [1.941, 9.909, 13.921], [2.679, 3.598, 11.932], [6.137, 9.443, 5.834], [7.645, 9.615, 10.365], [1.326, 7.173, 9.814], [3.772, 10.14, 11.088], [10.443, 3.068, 11.889], [6.876, 0.347, 17.006], [5.452, 5.758, 6.957], [9.085, 9.383, 11.188], [3.242, 7.932, 6.166], [4.287, 6.706, 6.35], [5.176, 9.523, 10.626], [4.372, 2.923, 6.359], [5.309, 5.519, 8.564], [1.457, 2.638, 11.47], [10.122, 5.433, 11.159], [6.916, 6.056, 18.467], [10.684, 3.109, 19.139], [3.584, 2.92, 21.374], [5.334, 4.334, 21.86], [6.03, 6.557, 16.622], [10.825, -0.086, 18.65], [5.333, 9.581, 21.873], [7.088, 5.446, 21.579], [7.344, 7.986, 19.308], [10.582, 2.916, 21.378], [1.833, 4.331, 21.86], [5.315, 9.563, 16.654], [7.714, 6.219, 15.538], [3.583, 0.194, 21.577], [10.739, 7.163, 19.366], [5.332, 8.207, 23.345], [2.793, 1.006, 16.432], [8.83, 2.958, 23.332], [7.307, 0.997, 18.763], [10.232, 5.263, 15.5], [10.584, 1.665, 22.962], [3.583, 8.168, 21.39], [5.33, 2.962, 23.33], [1.835, 9.58, 21.873], [5.413, 1.309, 19.426], [3.584, 9.86, 17.715], [10.452, 8.494, 18.0], [3.528, 8.414, 19.241], [8.446, 9.75, 19.584], [8.836, 4.332, 21.863], [1.833, 5.766, 23.39], [9.49, 1.464, 18.833], [5.334, 0.523, 23.39], [7.081, 2.922, 21.376], [7.081, 8.169, 21.39], [10.969, 3.216, 17.101], [7.295, 2.853, 17.954], [1.834, 0.522, 23.392], [1.836, 2.96, 23.33], [0.954, 0.32, 16.842], [3.584, 6.913, 22.969], [2.308, 6.73, 19.279], [8.839, 5.766, 23.393], [10.583, 0.189, 21.582], [7.086, 0.194, 21.579], [5.429, 8.991, 19.752], [2.101, 4.015, 19.581], [1.738, 9.332, 19.788], [2.133, 5.287, 16.702], [10.585, 5.444, 21.575], [10.582, 8.165, 21.388], [5.334, 5.767, 23.389], [7.014, 4.26, 19.187], [8.832, 9.579, 21.875], [7.084, 1.67, 22.96], [4.982, 4.164, 19.653], [3.627, 2.197, 19.442], [8.929, 4.057, 19.814], [4.414, 0.322, 15.439], [3.584, 1.67, 22.959], [4.389, 7.098, 17.983], [3.582, 5.446, 21.574], [6.888, 8.331, 17.38], [5.159, 7.978, 15.476], [3.46, 5.246, 18.221], [8.834, 0.52, 23.395], [10.585, 6.912, 22.969], [1.834, 8.207, 23.345], [7.086, 6.915, 22.971], [4.949, 4.916, 16.872], [8.829, 8.206, 23.346], [8.876, 6.955, 19.932], [3.494, 2.523, 17.494], [8.973, 8.924, 15.457], [4.896, 4.424, 13.333], [2.53, 7.397, 14.914], [6.345, 1.658, 11.012], [5.824, 2.749, 15.569], [10.38, 9.903, 10.512], [10.054, 2.061, 14.905], [0.8, 9.676, 12.284], [10.484, 5.451, 18.257], [1.644, 1.46, 19.316], [8.663, 6.155, 8.779], [6.798, 4.587, 12.818]]}, "run_times": ["melt and quench of 2 cells with the learned potential PET-MAD, 64 runs (157 atoms): 2,213 to 6,063 s each on 4 vCPUs (AMD EPYC, Intel Xeon).", "r²SCAN relaxation, 122 runs (157 atoms): 121 to 1,077 s each on 16 vCPUs (AMD EPYC, Intel Xeon).", "HSE06 single point, 4 runs (157 atoms): 434 to 821 s each on 16 vCPUs (AMD EPYC, Intel Xeon)."]}